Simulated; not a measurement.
{"formula": "Ti3Ni2Rh", "space_group": "P2/m", "property": "orbital make-up of the electronic states", "method": {"name": "r²SCAN, with Löwdin's projections of the states", "program": "our DFT code", "known_error": "In our tests on 61 crystals, our DFT code and VASP agreed within 0.05 eV on a centre and 1 point on a share nine times in ten, but another choice of orbitals often changes a share by 10 to 60% of itself, and typically moves a centre by 0.1 eV, or by 0.3 for an early metal's d and 0.7 for a metal's p."}, "notes": ["Our DFT code projects the states on free atoms' orbitals, made orthogonal by Löwdin's method, and our own script averages over energy, so counts and shares are approximate.", "A shell's centre is the mean energy of the middle 80% of its filled states, over all its element's atoms, and its marks are the means around their 10% and 90% points. Its count includes its share of the bonds, so a formally empty shell has one too.", "Energies are from the Fermi level, and states are counted down to −12 eV, or −17 for Ti 3d. A shell may have gaps between its marks, so its centre is a mean and needn't be a level. Weight in a distant band can pull a mark far out, and the centre too.", "Densities of states are of both spins, and are converged to about 5%, except beside narrow peaks and in dips. Those at the Fermi level are averaged over about 0.1 eV, so beside a steep edge they take in its tail.", "The rest of the states lies in shells that aren't named, such as most elements' outer s, or in no orbital, as between the atoms. Most metals' empty p shells aren't projected on, so their neighbours' counts and shares take in part of that weight."], "structure": {"cell": {"a": 4.505, "b": 2.892, "c": 6.734, "beta": 109.14}, "sites": [["Ti", "1a", 0, 0, 0], ["Ti", "2m", 0.2943, 0, 0.6516], ["Ni", "2n", 0.2368, 0.5, 0.3273], ["Rh", "1e", 0.5, 0.5, 0]], "relaxed_in": "r²SCAN", "starting_structure": "a calculated one from the Alexandria database"}, "values": {"filled_shells": {"Ti 3d": {"electrons_per_atom": 2.9, "centre_eV": -2.35, "lower_mark_eV": -4.5, "upper_mark_eV": -0.3}, "Ni 3d": {"electrons_per_atom": 8.8, "centre_eV": -2.51, "lower_mark_eV": -3.7, "upper_mark_eV": -1.3}, "Rh 4d": {"electrons_per_atom": 8.3, "centre_eV": -3.57, "lower_mark_eV": -4.8, "upper_mark_eV": -1.9}}, "states_at_the_fermi_level_per_eV_per_atom": 0.85, "mean_states_per_eV_per_atom_in_ranges_from_the_fermi_level": {"−1.5 to 0 eV": 0.69, "−0.3 to 0 eV": 0.74, "0 to 0.3 eV": 1.19, "0 to 1.5 eV": 1.34}, "shares_at_the_fermi_level_percent": {"Ti 3d": 65, "Ni 3d": 20, "Rh 4d": 6, "the rest": 10}, "states_at_the_fermi_level_per_eV_per_atom_of_its_element": {"Ti 3d": 1.09, "Ni 3d": 0.51, "Rh 4d": 0.29}}, "ground_state": {"method": "r²SCAN", "program": "our DFT code", "energy_above_hull_meV_per_atom": 44, "magnetic_order": "none"}, "notes_on_the_results": {"notes": ["Within 1.5 eV of the Fermi level the density of states, per eV and atom and averaged over about 0.1 eV, is highest (1.52) at +1.00 eV. Within 1.5 eV of the Fermi level it is lowest (0.43) at −1.35 eV."]}, "run_times": {"this_property": ["Our DFT code, r²SCAN single point with density of states (6 atoms, 576 k-points, 4,048-point k-mesh for the density of states): 29 s on 16 vCPUs (AMD EPYC)."]}}